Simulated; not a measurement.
{"formula": "CoSn3", "space_group": "P2_1/m", "property": "magnetic moments under pressure", "method": {"name": "r²SCAN, from cells of slightly less and more volume with the shape and atoms relaxed, at 0 K", "program": "dft", "known_error": "In our tests of r²SCAN on three strongly magnetic metals, the net moment's fall with pressure was within 12% of the measured one in two of them, but three times too small in YFe₂, and in 29 crystals whose d ln m/d ln V was 1 or more, another meta-GGA found no magnetic order in half, and typically differed by a factor of two in the rest."}, "notes": ["The values leave out spin–orbit coupling.", "The remaining notes are on the crystal's structure and ground state.", "r²SCAN puts the magnetic metals Cr, Fe and Co too low in energy beside many of their compounds, so one that has been made can seem unstable, most of all where that element is among its competing phases. r²SCAN puts grey tin, the reference for Sn, about 0.1 eV per atom too far below white tin, the metal (against the real difference in Mehl et al., arXiv:2010.07168). So a metal's formation energy can be about 0.1 eV too high for each Sn atom, as our fit to measured intermetallics also finds, with a wide scatter. That changes its energy above the hull only where elemental Sn is a competing phase.", "r²SCAN can give a metal moments that are too large, or that the real one lacks, and can choose the wrong order."], "values": {"log_moment_slope_with_log_volume": 3.25, "hydrostatic_bulk_modulus_GPa": 68.5}, "structure": {"cell": {"a": 5.253, "b": 4.52, "c": 7.422, "beta": 91.69}, "sites": [["Co", "2e", 0.151, 0.25, 0.0954], ["Sn", "2e", 0.3409, 0.25, 0.4365], ["Sn", "2e", 0.6573, 0.25, 0.0824], ["Sn", "2e", 0.9912, 0.25, 0.7415]], "relaxed_in": "r²SCAN", "starting_structure": "a calculated one from the Alexandria database"}, "ground_state": {"method": "r²SCAN", "program": "dft", "energy_above_hull_meV_per_atom": 139, "magnetic_order": "ferromagnetic"}, "notes_on_the_results": {"notes": ["With 2% less and more volume (steps of 0.02 in ln V), and the shape and atoms relaxed, in the same magnetic order, the pressure changes by +1.44 and −1.30 GPa, which is a bulk modulus of 68.5 GPa. Each 1% of volume changes a by 0.31%, b by 0.29% and c by 0.40%, and the angles too.", "The integral of the spin density's size, which is 0.34 μB per atom, changes by −7.04% when squeezed and by +5.96% when stretched, so d ln m/d ln V is 3.25. The net moment changes by −0.063 and +0.050 μB per formula unit.", "The remaining notes are on the crystal's structure and ground state.", "Another structure of this formula, one from the Materials Project in space group I4_1/acd, lies 48 meV per atom below the crystal."]}, "run_times": {"this_property": ["r²SCAN relaxation in a fixed cell, 9 runs (8 atoms, 490 k-points, spin-polarised): from 39 s (2 steps) to 88 s (4 steps) on 16 vCPUs, summing to 8.6 min."]}}